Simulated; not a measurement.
{"formula": "Sr3Ni", "space_group": "Cmcm", "property": "orbital make-up of the electronic states", "method": {"name": "r²SCAN+rVV10, with Löwdin's projections of the states", "program": "our DFT code", "known_error": "In our tests on 61 crystals, our DFT code and VASP agreed within 0.05 eV on a centre and 1 point on a share nine times in ten, but another choice of orbitals often changes a share by 10 to 60% of itself, and typically moves a centre by 0.1 eV, or by 0.3 for an early metal's d and 0.7 for a metal's p."}, "notes": ["Our DFT code projects the states on free atoms' orbitals, made orthogonal by Löwdin's method, and our own script averages over energy, so counts and shares are approximate.", "A shell's centre is the mean energy of the middle 80% of its filled states, over all its element's atoms, and its marks are the means around their 10% and 90% points. Its count includes its share of the bonds, so a formally empty shell has one too.", "Energies are from the Fermi level, and states are counted down to −12 eV. A shell may have gaps between its marks, so its centre is a mean and needn't be a level. Weight in a distant band can pull a mark far out, and the centre too.", "Densities of states are of both spins, and are converged to about 5%, except beside narrow peaks and in dips. Those at the Fermi level are averaged over about 0.1 eV, so beside a steep edge they take in its tail.", "The rest of the states lies in shells that aren't named, such as most elements' outer s, or in no orbital, as between the atoms. Most metals' empty p shells aren't projected on, so their neighbours' counts and shares take in part of that weight.", "The empty d shell of Sr is projected on for the shares, and not for the counts.", "The d shell of Sr is wide enough to take in part of the neighbours' states, so its weight at the Fermi level can be too high."], "structure": {"cell": {"a": 4.182, "b": 13.939, "c": 10.335}, "sites": [["Sr", "4c", 0, 0.0913, 0.25], ["Sr", "8f", 0, 0.3519, 0.0733], ["Ni", "4c", 0, 0.7444, 0.25]], "relaxed_in": "r²SCAN+rVV10", "starting_structure": "a calculated one from the Alexandria database"}, "values": {"filled_shells": {"Ni 3d": {"electrons_per_atom": 9.2, "centre_eV": -1.22, "lower_mark_eV": -1.5, "upper_mark_eV": -1.0}}, "states_at_the_fermi_level_per_eV_per_atom": 0.51, "mean_states_per_eV_per_atom_in_ranges_from_the_fermi_level": {"−1.5 to 0 eV": 2.01, "−0.3 to 0 eV": 0.55, "0 to 0.3 eV": 0.71, "0 to 1.5 eV": 1.18}, "shares_at_the_fermi_level_percent": {"Sr 4d": 67, "Ni 3d": 10, "the rest": 23}, "states_at_the_fermi_level_per_eV_per_atom_of_its_element": {"Sr 4d": 0.46, "Ni 3d": 0.21}}, "ground_state": {"method": "r²SCAN+rVV10", "program": "our DFT code", "energy_above_hull_meV_per_atom": 108, "magnetic_order": "none"}, "notes_on_the_results": {"notes": ["Within 1.5 eV of the Fermi level the density of states, per eV and atom and averaged over about 0.1 eV, is highest (6.48) at −1.20 eV. It stays above half of that from −1.43 to −1.02 eV. Within 1.5 eV of the Fermi level it is lowest (0.47) at −0.05 eV."]}, "run_times": {"this_property": ["Our DFT code, r²SCAN+rVV10 single point with density of states, 2 runs (8 atoms, 324 k-points, 1,792-point k-mesh for the density of states): 31 to 42 s each on 16 vCPUs (AMD EPYC).", "Of these, the runs added for the analysis of the shells (methods run: r²SCAN+rVV10) used 8.3 vCPU-minutes.", "Of these, the runs added for the analysis of the Fermi level (methods run: r²SCAN+rVV10) used 11 vCPU-minutes.", "A calculation may also rest on runs that weren't added for it."]}}